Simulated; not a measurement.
{"formula": "Y2Ru3Zn", "space_group": "R-3m", "property": "relaxed structure and formation energy", "method": {"name": "r²SCAN", "program": "dft", "known_error": "On alloys and other crystals with few anions or none in our tests, it missed measured formation enthalpies by 0.05 eV per atom and volumes by 1.5% on average. Its competing phases and elements may have used any of our builds. Put on one zero, their energies agreed within 0.13 meV per atom in nine of ten, but about one magnetic run in fifty ended in another state."}, "notes": ["A learned potential took the relaxation's first steps, and DFT finished it. No distortion of lower symmetry was looked for, except any that an order of spins or orbitals brings, so the crystal may be unstable against one.", "The hull is built from a list of measured and predicted phases of these elements, in the same method. Most of those were relaxed by a learned potential and then loosely by DFT, which in a few left the potential's cell as it was.", "In our tests the cohesive energies of 22 transition metals missed by 0.4 eV per atom on average, and a compound carries its elements' errors in proportion.", "The states at the Fermi level are averaged over about 0.1 eV.", "The formation energy is relative to hcp Y (ferromagnetic in r²SCAN, unlike the real metal; the moments lower that metal by about 40 meV per Y atom), hcp Ru and hcp Zn.", "Our list of phases has no other structure of this formula, so none was compared.", "The calculation leaves out spin–orbit coupling, which is strong on Ru, and can change or remove the moments, and with them the order and any gap.", "r²SCAN can give a metal moments that are too large, or that the real one lacks, and can choose the wrong order."], "caution": "Some of these results are doubtful; see the notes after them.", "structure": {"cell": {"a": 5.342, "c": 12.947}, "sites": [["Y", "6c", 0, 0, 0.3769], ["Ru", "9d", 0.5, 0, 0.5], ["Zn", "3a", 0, 0, 0]], "relaxed_in": "r²SCAN", "before_relaxation": {"source": "a calculated one from the Alexandria database", "space_group": "R-3m", "cell": {"a": 5.378, "c": 13.005}, "sites": [["Y", "6c", 0, 0, 0.3769], ["Ru", "9d", 0.5, 0, 0.5], ["Zn", "3a", 0, 0, 0]]}}, "values": {"formation_energy_eV_per_atom": -0.348, "energy_above_hull_meV_per_atom": 1, "cohesive_energy_eV_per_atom": 5.12, "band_gap_eV": 0.0, "states_at_fermi_level_per_eV_per_atom": 0.57, "unenhanced_sommerfeld_coefficient_mJ_per_K2_per_mol_of_atoms": 1.34, "density_g_per_cm3": 8.51, "volume_Å3_per_atom": 17.78, "magnetic_order": "ferromagnetic", "kind_of_order_is_decided_in_this_method": false, "net_moment_μB_per_formula_unit": 1.74, "dimensions_of_bonding": 3, "is_polar": false, "nearest_neighbours_Å": {"Ru–Zn": 2.65, "Y–Ru": 3.11}, "neighbours": {"Y": "9 Ru (6 at 3.11 and 3 at 3.13 Å), 3 Zn at 3.14 Å and 4 Y (1 at 3.19 and 3 at 3.28 Å)", "Ru": "2 Zn at 2.65 Å, 4 Ru at 2.67 Å and 6 Y (4 at 3.11 and 2 at 3.13 Å) [icosahedron]", "Zn": "6 Ru at 2.65 Å and 6 Y at 3.14 Å [icosahedron]"}, "lowest_mixture_of_other_formulas": [{"formula": "Y3Ru4Zn2", "space_group": "P-1", "share_of_atoms": 0.75, "formation_energy_eV_per_atom": -0.362, "structure_is_by_analogy": true}, {"formula": "YRu2", "space_group": "P6_3/mmc", "share_of_atoms": 0.25, "formation_energy_eV_per_atom": -0.314, "structure_is_from": "the Materials Project"}], "energy_above_that_mixture_meV_per_atom": 1}, "notes_on_the_results": {"notes": ["The magnetic order is undecided, since the lowest states are too close to rank with confidence."]}, "run_times": {"relaxation_and_ground_state": ["The learned potential PET-MAD, first guess at the structure, which DFT may not use (6 atoms): 14 s on 4 vCPUs (AMD EPYC).", "r²SCAN single point, 8 runs: from 7 s (6 atoms, 108 k-points, spin-polarised) to 24 s (6 atoms, 1,024 k-points, spin-polarised) on 4 vCPUs (AMD EPYC), summing to 1.8 min.", "r²SCAN single point, 7 runs (spin-polarised): from 13 s (12 atoms, 216 k-points, light settings) to 19 s (24 atoms, 128 k-points, light settings) on 16 vCPUs (AMD EPYC), summing to 1.9 min.", "r²SCAN relaxation, 2 runs (spin-polarised): 10 s (6 atoms, 7×7×7 k-mesh, 5 steps) and 19 s (12 atoms, 512 k-points, 4 steps) on 16 vCPUs (AMD EPYC).", "r²SCAN single point with band energies (6 atoms, 1,024 k-points, bands at 209 k-points, spin-polarised): 14 s on 16 vCPUs (AMD EPYC).", "Together these used 49 vCPU-minutes."]}}